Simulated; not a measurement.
{"material": "amorphous SiO₂/largely crystalline HfO₂ with an oxide layer of 75% Sc and 25% Be", "family": "dipole layers between amorphous silica and largely crystalline hafnia", "design": {"dopant": "Be", "codopant": "Sc", "share": 75}, "added_cations_1e14_per_cm2": {"Be": 1.81, "Sc": 5.44}, "method": "Learned potentials made this structure. NEP89 quenched the two films, and PET-MAD relaxed them, and then, with every mass set to 25 u, melted the middle of the stack at 5000 K, held it at 3200 K for 4.5 ps, cooled it to 1400 K in 9 ps and then to 100 K, and relaxed it. r²SCAN at 500 eV (PAW, Γ point, dipole correction) then relaxed it for up to 12 steps, towards 0.12 eV/Å. Atoms tagged 0 stayed where the potentials put them, and those tagged 2 moved as one body. The undoped stacks' and crystalline oxides' values were calculated beforehand in the DFT code, with the same PAW files. A threshold shift is the vacuum step of a blank, which is the same stack with a layer of HfO₂, less this stack's.", "check_against_measurements": "This method missed its check: for six elements, differences between mean shifts were 0.32 V off, where 0.25 was allowed and predicting no change gives 0.44. That supports a large change's direction, and not its size. The other quantities are unchecked. No measured shift was compared for Be. Measured with Sc alone, in other stacks: −0.05 V for a whole film of its oxide, with fixed charge taken out (Adachi et al., ECS Transactions 11(4), 157, 2007).", "limits": "There is no silicon channel, gate metal or fixed charge, and the layer was put at the interface by hand. The potentials have no explicit long-range electrostatics. PET-MAD's energies favour large dipoles more than r²SCAN's do, so it probably exaggerates differences between layers. The slab's free faces can set its gap. The melt's height is fixed by an assumed volume for each oxide, which the added thickness mostly repeats.", "note": "This is one small glass. Its step scatters from glass to glass by 0.6 to 1.2 V, depending on the layer, so only the mean of many is a prediction. A state's shares are as the DFT code divides it among the atoms, and another division would give other shares.", "zero_of_the_shifts": "The blank only adds HfO₂ to HfO₂, which should shift nothing, yet its vacuum step lies 0.26 ± 0.05 V from that of the stack with no layer, for an unknown cause. So the zero of these shifts is unsure by about that much, and those from the blank were mostly more negative than the measured ones. This layer's mean shift is negative from the blank and positive from the stack with no layer, so the calculation doesn't show which way it moves a threshold.", "threshold_shift_of_all_cells_V": {"mean": -0.103, "standard_error": 0.061, "cells": 128, "mean_from_the_stack_with_no_layer": 0.162}, "r2SCAN": {"vacuum_step_hafnia_less_silica_eV": -1.187, "slab_gap_eV": 4.115, "highest_filled_state_shares": {"O": 0.95, "Si": 0.01, "Hf": 0.03, "Sc": 0.01, "Be": 0.0}, "lowest_empty_state_shares": {"O": 0.4, "Si": 0.0, "Hf": 0.52, "Sc": 0.08, "Be": 0.0}, "threshold_shift_V": -0.333, "largest_force_left_eV_per_angstrom": 0.067, "dopants": {"Be": {"effective_coordination_number": 3.42, "oxygen_bond_angstrom": 1.616, "share_of_its_oxygens_on_Si": 0.67, "share_of_its_oxygens_on_Hf": 0.5}, "Sc": {"effective_coordination_number": 4.88, "oxygen_bond_angstrom": 2.06, "share_of_its_oxygens_on_Si": 0.14, "share_of_its_oxygens_on_Hf": 0.93}}, "Si_O_Si_bridges": 43, "oxygens_on_one_Si": 10, "O_O_bonds": 0}, "structure_from_the_learned_potentials": {"cell_angstrom": [10.5, 10.5, 29.0], "elements": "O Si O Si O O O Si O O Si Si O O Si Si O Si O Si O O O O O O Si O O Si Si O Si O O O O O O O O O Si O Si Si Si Si O O O O O O O O Si Si O O O O Si Si O O Si O O O O Si O O Hf O Hf O O O O O O O Hf Hf O Hf O O O O O O O O O O O Hf O Hf O O O Hf Hf O Hf O Hf O O O O Hf O O O O O Hf Hf Hf O Hf O Hf O O O O O Hf Hf O Hf Hf Hf O Hf O Hf O O Sc O O O Sc Be O Sc O Sc Sc O O Be O O Sc O", "tags": "1001101011100111000101100011100111001000000110010111100010001011001111101211211111111112221221112222222121112221222121212221111122212112222111221111111111111111111", "positions_angstrom": [[5.338, 1.293, 12.672], [8.084, 5.656, 6.873], [2.458, 1.23, 8.069], [0.888, 1.605, 12.193], [4.099, 6.204, 10.238], [4.621, 7.228, 5.778], [2.554, 2.971, 10.09], [8.967, 0.831, 7.457], [1.909, 1.837, 15.618], [6.128, 8.059, 10.802], [3.054, 3.438, 11.53], [7.81, 8.662, 7.074], [7.625, 8.585, 8.707], [8.455, 6.899, 10.797], [3.136, 6.292, 11.577], [6.638, 9.253, 9.819], [8.011, 5.58, 8.501], [2.859, 3.557, 6.04], [8.404, 7.239, 6.546], [7.472, 5.303, 13.891], [5.014, 1.647, 7.515], [6.797, 6.205, 12.702], [8.683, 4.428, 13.226], [6.356, 9.006, 6.442], [0.539, 3.223, 8.237], [4.599, 8.04, 8.241], [5.831, 2.402, 11.551], [9.106, 4.433, 10.538], [4.71, 5.139, 16.777], [5.016, 5.669, 6.192], [3.93, 6.607, 8.667], [7.342, 10.323, 10.857], [1.26, 7.384, 9.533], [2.386, 4.846, 11.829], [9.648, 1.973, 6.508], [4.716, 5.544, 7.77], [1.098, 0.773, 10.807], [10.43, 6.488, 9.225], [6.643, 5.344, 6.108], [5.637, 10.237, 9.031], [2.336, 6.854, 8.425], [2.965, 3.714, 7.651], [6.07, 1.26, 8.662], [7.376, 2.801, 11.849], [3.167, 2.784, 15.818], [10.417, 3.417, 6.718], [4.815, 8.59, 6.712], [8.361, 9.951, 12.079], [9.85, 0.458, 8.751], [8.322, 0.45, 13.352], [5.799, 10.109, 15.358], [10.154, 2.632, 11.97], [1.889, 7.235, 11.044], [3.967, 4.629, 5.445], [7.546, 1.38, 8.015], [0.984, 8.976, 9.317], [7.27, 7.384, 11.757], [3.644, 0.997, 6.927], [3.87, 9.921, 6.497], [9.304, 4.615, 6.488], [4.652, 3.529, 11.734], [1.226, 3.705, 5.736], [9.026, 5.84, 9.738], [8.831, 3.565, 11.87], [8.76, 9.914, 6.669], [3.258, 1.998, 5.68], [0.15, 10.219, 9.972], [3.923, 6.546, 12.947], [5.805, 2.136, 9.97], [8.238, 6.112, 15.06], [9.733, 9.72, 11.236], [2.073, 2.758, 8.603], [8.041, 1.882, 15.466], [3.214, 9.191, 21.733], [6.914, 8.623, 16.344], [10.058, 3.896, 17.085], [1.462, 8.077, 22.019], [7.379, 4.256, 17.406], [8.36, 7.888, 20.011], [0.556, 0.872, 13.584], [5.323, 5.426, 19.34], [9.277, 2.574, 19.335], [3.182, 7.225, 17.971], [9.471, 5.592, 19.007], [10.197, 0.574, 19.203], [4.501, 5.773, 14.841], [1.7, 7.838, 19.947], [10.212, 0.164, 23.122], [8.461, 4.262, 23.548], [4.96, 4.261, 23.555], [1.48, 2.69, 19.885], [8.464, 1.456, 23.497], [1.464, 9.516, 23.546], [1.972, 5.034, 18.682], [9.816, 0.966, 17.22], [3.373, 9.639, 17.038], [10.211, 9.192, 21.732], [8.46, 9.514, 23.548], [4.961, 6.704, 23.498], [3.213, 5.411, 23.124], [10.209, 1.414, 21.537], [3.214, 0.161, 23.124], [1.459, 6.706, 23.491], [8.409, 0.091, 19.793], [1.458, 1.457, 23.494], [0.149, 4.016, 18.974], [3.449, 6.127, 19.568], [2.893, 7.198, 15.346], [6.712, 0.162, 23.124], [3.214, 3.942, 21.733], [8.46, 2.826, 22.022], [10.303, 9.113, 18.449], [6.708, 3.943, 21.734], [3.214, 1.415, 21.542], [4.962, 9.513, 23.551], [3.201, 1.735, 19.305], [6.706, 6.665, 21.542], [3.174, 10.482, 14.078], [6.709, 9.193, 21.732], [3.701, 2.671, 17.432], [10.211, 6.664, 21.538], [8.46, 8.077, 22.022], [6.71, 5.411, 23.126], [3.862, 9.01, 15.308], [4.797, 2.844, 19.865], [8.838, 5.595, 16.902], [7.562, 7.051, 17.504], [3.151, 9.105, 18.944], [1.464, 4.264, 23.548], [3.213, 6.665, 21.54], [4.965, 1.456, 23.5], [4.456, 0.122, 19.48], [8.463, 6.703, 23.492], [5.496, 3.856, 18.055], [9.578, 0.574, 15.078], [10.213, 3.94, 21.733], [4.962, 8.075, 22.023], [1.463, 2.826, 22.02], [10.213, 5.412, 23.121], [7.882, 8.536, 12.716], [6.528, 0.404, 19.412], [4.725, 7.931, 19.916], [4.961, 2.825, 22.024], [6.71, 1.417, 21.54], [0.84, 9.927, 15.468], [6.637, 7.226, 19.342], [0.199, 6.686, 16.819], [8.711, 9.324, 15.714], [4.394, 2.21, 14.834], [2.144, 5.946, 16.728], [3.88, 1.307, 13.558], [2.833, 4.364, 15.385], [10.46, 8.662, 16.589], [5.452, 7.565, 15.377], [6.356, 1.313, 14.543], [8.421, 2.475, 17.397], [6.463, 9.268, 18.17], [6.133, 4.584, 14.435], [1.775, 0.522, 14.757], [2.435, 2.247, 12.516], [1.822, 0.157, 19.239], [10.188, 7.388, 19.495], [6.586, 1.861, 18.106]]}, "structure_after_r2SCAN": {"cell_angstrom": [10.5, 10.5, 29.0], "elements": "O Si O Si O O O Si O O Si Si O O Si Si O Si O Si O O O O O O Si O O Si Si O Si O O O O O O O O O Si O Si Si Si Si O O O O O O O O Si Si O O O O Si Si O O Si O O O O Si O O Hf O Hf O O O O O O O Hf Hf O Hf O O O O O O O O O O O Hf O Hf O O O Hf Hf O Hf O Hf O O O O Hf O O O O O Hf Hf Hf O Hf O Hf O O O O O Hf Hf O Hf Hf Hf O Hf O Hf O O Sc O O O Sc Be O Sc O Sc Sc O O Be O O Sc O", "tags": "1001101011100111000101100011100111001000000110010111100010001011001111101211211111111112221221112222222121112221222121212221111122212112222111221111111111111111111", "positions_angstrom": [[5.388, 1.258, 12.541], [8.084, 5.656, 6.873], [2.458, 1.23, 8.069], [0.94, 1.625, 12.108], [4.109, 6.189, 10.22], [4.621, 7.228, 5.778], [2.574, 3.043, 10.068], [8.967, 0.831, 7.457], [1.996, 1.83, 15.439], [6.126, 8.081, 10.799], [3.09, 3.476, 11.515], [7.81, 8.662, 7.074], [7.625, 8.585, 8.707], [8.462, 6.918, 10.782], [3.154, 6.324, 11.552], [6.648, 9.263, 9.815], [8.011, 5.58, 8.501], [2.859, 3.557, 6.04], [8.404, 7.239, 6.546], [7.546, 5.325, 13.832], [5.014, 1.647, 7.515], [6.809, 6.196, 12.658], [8.758, 4.447, 13.18], [6.356, 9.006, 6.442], [0.539, 3.223, 8.237], [4.599, 8.04, 8.241], [5.863, 2.43, 11.505], [9.117, 4.438, 10.505], [4.661, 5.215, 16.671], [5.016, 5.669, 6.192], [3.93, 6.607, 8.667], [7.386, 10.333, 10.819], [1.257, 7.386, 9.525], [2.434, 4.879, 11.86], [9.648, 1.973, 6.508], [4.716, 5.544, 7.77], [1.142, 0.802, 10.717], [10.43, 6.488, 9.225], [6.643, 5.344, 6.108], [5.637, 10.237, 9.031], [2.336, 6.854, 8.425], [2.965, 3.714, 7.651], [6.07, 1.26, 8.662], [7.403, 2.823, 11.838], [3.256, 2.775, 15.625], [10.417, 3.417, 6.718], [4.815, 8.59, 6.712], [8.398, 9.957, 12.044], [9.85, 0.458, 8.751], [8.37, 0.488, 13.281], [5.906, 10.08, 15.14], [10.187, 2.633, 11.9], [1.894, 7.242, 11.027], [3.967, 4.629, 5.445], [7.546, 1.38, 8.015], [0.984, 8.976, 9.317], [7.275, 7.401, 11.738], [3.644, 0.997, 6.927], [3.87, 9.921, 6.497], [9.304, 4.615, 6.488], [4.692, 3.559, 11.72], [1.226, 3.705, 5.736], [9.025, 5.853, 9.732], [8.869, 3.567, 11.833], [8.76, 9.914, 6.669], [3.258, 1.998, 5.68], [0.17, 10.228, 9.952], [3.998, 6.642, 12.86], [5.832, 2.191, 9.926], [8.323, 6.218, 14.928], [9.781, 9.729, 11.228], [2.073, 2.758, 8.603], [8.121, 1.911, 15.353], [3.321, 9.258, 21.509], [7.031, 8.625, 16.139], [10.129, 3.92, 16.95], [1.568, 8.144, 21.794], [7.435, 4.306, 17.215], [8.479, 7.957, 19.794], [0.62, 0.846, 13.464], [5.439, 5.498, 19.148], [9.314, 2.65, 19.216], [3.235, 7.278, 17.773], [9.52, 5.629, 18.847], [10.303, 0.61, 19.027], [4.591, 5.78, 14.7], [1.806, 7.902, 19.738], [10.319, 0.231, 22.897], [8.568, 4.328, 23.323], [5.067, 4.328, 23.331], [1.558, 2.712, 19.668], [8.57, 1.522, 23.272], [1.571, 9.582, 23.321], [2.042, 5.086, 18.543], [9.93, 1.067, 17.078], [3.521, 9.684, 16.829], [10.318, 9.258, 21.508], [8.567, 9.58, 23.323], [5.068, 6.771, 23.274], [3.32, 5.478, 22.899], [10.316, 1.481, 21.312], [3.321, 0.227, 22.9], [1.566, 6.772, 23.266], [8.506, 0.128, 19.568], [1.565, 1.524, 23.27], [0.209, 4.063, 18.835], [3.549, 6.189, 19.358], [2.971, 7.196, 15.203], [6.819, 0.229, 22.899], [3.321, 4.008, 21.508], [8.567, 2.893, 21.797], [10.416, 9.165, 18.226], [6.815, 4.009, 21.51], [3.32, 1.481, 21.317], [5.069, 9.579, 23.326], [3.294, 1.78, 19.098], [6.813, 6.732, 21.317], [3.241, 10.455, 13.907], [6.816, 9.26, 21.507], [3.781, 2.701, 17.234], [10.318, 6.73, 21.313], [8.567, 8.144, 21.797], [6.817, 5.477, 22.901], [3.967, 8.993, 15.12], [4.866, 2.932, 19.651], [8.932, 5.618, 16.761], [7.691, 7.097, 17.341], [3.254, 9.157, 18.728], [1.571, 4.33, 23.323], [3.32, 6.731, 21.316], [5.072, 1.522, 23.276], [4.556, 0.179, 19.276], [8.57, 6.769, 23.267], [5.561, 3.924, 17.877], [9.692, 0.628, 15.002], [10.32, 4.006, 21.508], [5.069, 8.141, 21.798], [1.57, 2.892, 21.796], [10.32, 5.478, 22.896], [7.899, 8.552, 12.692], [6.619, 0.424, 19.201], [4.823, 7.993, 19.692], [5.068, 2.891, 21.8], [6.817, 1.483, 21.316], [0.951, 9.941, 15.348], [6.749, 7.28, 19.147], [0.296, 6.672, 16.698], [8.826, 9.371, 15.578], [4.495, 2.177, 14.689], [2.254, 5.924, 16.567], [3.999, 1.25, 13.458], [2.944, 4.343, 15.16], [10.57, 8.628, 16.376], [5.547, 7.543, 15.233], [6.489, 1.296, 14.392], [8.477, 2.524, 17.272], [6.559, 9.304, 17.945], [6.245, 4.57, 14.412], [1.865, 0.503, 14.601], [2.462, 2.269, 12.446], [1.93, 0.203, 19.027], [10.303, 7.435, 19.261], [6.648, 1.906, 17.933]]}, "run_times": ["melt and quench of 2 cells with the learned potential PET-MAD, 64 runs (163 atoms): 2,626 to 5,977 s each on 4 vCPUs (AMD EPYC, Intel Xeon).", "r²SCAN relaxation, 128 runs (163 atoms): 97 to 1,027 s each on 16 vCPUs (AMD EPYC, Intel Xeon).", "HSE06 single point, 4 runs (163 atoms): 608 to 987 s each on 16 vCPUs (AMD EPYC, Intel Xeon)."]}